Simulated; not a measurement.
{"material": "amorphous In₆₀Sn₄₀ oxide", "nominal_atomic_percent": {"In": 22.22, "O": 62.96, "Sn": 14.81}, "how_its_cells_were_made": "The learned potential PET-MAD-S 1.6 cooled 6 melts of about 99 atoms (starting temperature 3400 to 4000 K) at 76 to 250 K/ps, with its pressure corrected to DFT's, to 45% of their starting temperature, and then to 300 K in a few ps. VASP, in r²SCAN+rVV10 without spin, then relaxed each glass's atoms and volume at 0 K. Springs kept the hot anions from pairing. So fast a quench leaves more disorder than a real glass has, and the composition may really crystallise or unmix.", "cells": 6, "density": {"method": "The volume that VASP's r²SCAN+rVV10 gave after the learned potential's quench.", "known_error": "It was 4% from the measured density (root mean square) in 45 oxide glasses and dense films.", "g_per_cm3": 6.8}, "thermal_conductivity": {"method": "Calculated by the harmonic theory of Allen and Feldman, in r²SCAN+rVV10 without spin, by our plane-wave PAW DFT code. That relaxed each cell's atoms again at its volume, to 0.003 eV/Å, and found its force constants by perturbation theory, at 500 eV and Γ. They were interpolated to 4×4×4 wavevectors, with the long-ranged forces of the Born charges. A mode's diffusivity sums its couplings to the others by the heat flux, and we gave that sum's delta function a Gaussian's standard deviation of 1 to 1.1 meV, which is four spacings of the lower half of the modes. The modes have Bose–Einstein statistics, and the structure is frozen at every temperature. Anharmonicity, the long free paths of sound waves, any electrons' heat and a film's interfaces are left out.", "known_error": "It usually reads low, and it failed its check on films. For about 55 bulk oxide glasses at room temperature, it gave a median 0.8 of the measured value, and 0.65 to 1.1 for eight in ten. About a quarter of those were measured as diffusivities, which we multiplied by our own heat capacities. For 19 oxide and nitride films the median was 0.8 too, but that range was 0.5 to 1.6, and it predicted the changes between one laboratory's films no better than assuming none. In–Zn and In–Ga–Zn oxides read 0.45 to 0.75, and no oxide of Hf or Zr could be checked. Other temperatures are nearly unchecked, and the cold values can be much lower still, as Si₃N₄'s was at 100 K.", "numerical_tests": "In tests on three to fourteen oxide cells each, other k-points, a higher cutoff or HSE06 moved the value at 300 K by under 2%. Twice the atoms moved Al₂O₃'s by 2%, and SiO₂'s by −1 ± 8%. VASP's force constants, with our own sum, agreed within 3% in two cells.", "cautions": ["Some of these results are doubtful; see the notes after them."], "at_300_k_w_per_m_k": 0.808, "its_standard_error_over_the_cells": 0.01, "by_cell_at_300_k_w_per_m_k": {"1": 0.778, "2": 0.787, "3": 0.865, "4": 0.811, "5": 0.82, "6": 0.787}, "thermal_diffusivity_at_300_k_mm2_per_s": 0.326, "by_temperature_w_per_m_k": {"100 K": 0.447, "150 K": 0.59, "200 K": 0.69, "250 K": 0.76, "300 K": 0.808, "400 K": 0.867, "500 K": 0.899, "600 K": 0.917}, "notes_on_the_results": {"cautions": ["In cells 1 and 6, some interpolated modes away from Γ are imaginary, and are left out."]}}, "minimum_thermal_conductivity": {"method": "Cahill and Pohl's formula, for comparison, with the speeds of sound from Voigt's averages of VASP's r²SCAN+rVV10 elastic constants. For those a learned potential proposed how the ions follow a strain.", "known_error": "For about 75 oxides and nitrides, the value at 300 K was a median 1.0 times the measured one, and 0.7 to 1.6 for eight in ten. Such cells' Young's moduli average about a fifth under the measured ones, so the speeds are probably a tenth low.", "longitudinal_and_transverse_speeds_km_per_s": [5.14, 2.59], "at_300_k_w_per_m_k": 0.93, "at_high_temperature_w_per_m_k": 1.0}, "thermodynamics": {"method": "Our harmonic sums over the same r²SCAN+rVV10 modes of our DFT code, at constant volume.", "known_error": "They weren't checked against measurements. They leave out anharmonicity, expansion, the glass transition and the configurational entropy.", "heat_capacity_j_per_g_k": {"100 K": 0.16, "150 K": 0.234, "200 K": 0.292, "250 K": 0.334, "300 K": 0.364, "400 K": 0.402, "500 K": 0.423, "600 K": 0.436}, "vibrational_entropy_at_300_k_j_per_k_and_mole_of_atoms": 21.2, "zero_point_energy_mev_per_atom": 63.8}, "vibrations": {"method": "Our sums over the same harmonic r²SCAN+rVV10 modes and Allen–Feldman diffusivities of our DFT code, with the cells pooled. A participation ratio is 1 where all atoms share a mode's energy equally.", "known_error": "They weren't checked against measurements. In four cells of various glasses, VASP's wavenumbers agreed within about 5 cm⁻¹ (root mean square). So small a cell describes the lowest band poorly, and overstates a localised mode's participation ratio.", "columns": ["per cent of the modes", "their mean diffusivity in mm²/s", "per cent of the conductivity at 300 K", "their mean participation ratio at Γ", "per cent of the infrared intensity at Γ, by the Born charges of every cell"], "by_wavenumber_per_cm": {"0 to 50": [1.7, 0.89, 6.1, 0.15, 0.3], "50 to 100": [8.7, 0.49, 16.5, 0.27, 1.4], "100 to 150": [11.4, 0.435, 19.0, 0.31, 2.0], "150 to 200": [10.0, 0.388, 14.5, 0.37, 4.6], "200 to 250": [9.1, 0.286, 9.3, 0.37, 6.3], "250 to 300": [7.5, 0.219, 5.6, 0.36, 8.2], "300 to 350": [6.1, 0.206, 4.1, 0.3, 9.3], "350 to 400": [6.2, 0.229, 4.3, 0.26, 13.0], "400 to 450": [6.0, 0.268, 4.6, 0.27, 16.0], "450 to 500": [6.8, 0.29, 5.1, 0.29, 13.1], "500 to 550": [6.7, 0.268, 4.3, 0.28, 8.7], "550 to 600": [6.0, 0.237, 3.1, 0.25, 5.9], "600 to 650": [5.2, 0.194, 2.0, 0.2, 4.7], "650 to 700": [4.4, 0.136, 1.1, 0.14, 3.5], "700 to 750": [3.1, 0.075, 0.4, 0.07, 2.2], "750 to 800": [0.9, 0.02, 0.0, 0.03, 0.7], "800 to 850": [0.1, 0.009, 0.0, 0.02, 0.1]}}, "dielectric_response": {"method": "Perturbation theory in r²SCAN+rVV10 by our DFT code, on a shifted 2×2×2 mesh, with the ions' part from the harmonic modes at Γ. One soft mode can dominate that part in a cell, so these are medians over every cell.", "known_error": "These weren't themselves checked against measurements. In 356 oxide cells both constants were a median 2% above those of a method in VASP, whose static constant erred by about 25% against measured oxides. That one was 1.6 to 1.8 times too high for five of nine films with much La or Zr, and only 0.4 to 0.6 of the four highest measured constants, those of Nb₂O₅, SrTa₂O₆, LaLuO₃ and a bismuth borate.", "electronic_dielectric_constant": 4.44, "static_dielectric_constant": 16.1, "mean_born_charges_e": {"In": 3.34, "O": -2.13, "Sn": 4.03}}, "notes_on_the_results": {"remarks": ["2 of the 6 melts showed Bragg peaks at first, and ended amorphous only when cooled again, faster."]}, "run_times": ["r²SCAN+rVV10 relaxation, perturbation theory with a field and Allen–Feldman sums in our DFT code, 6 runs (97 to 100 atoms): 543 to 689 s each on 16 vCPUs (AMD EPYC)."]}